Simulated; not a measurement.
{"formula": "VGeSb", "space_group": "P4/nmm", "property": "optical response and colour of a metal", "method": {"name": "r²SCAN", "program": "dft", "known_error": "In our tests on 21 metals, its reflectance near 633 nm missed the measured one by 4 percentage points in the median, but by 19 to 28 in copper, TiN and AuAl₂, and in an earlier test by 38 in VN."}, "notes": ["The spectrum is that of independent particles, without local fields or spin–orbit coupling. The free electrons' damping isn't calculated, but taken as 0.1 eV. The transitions between bands are smeared by 0.1 eV, and their lifetimes, which would smooth peaks and dips, are left out.", "A reflectance is a flat surface's at normal incidence, and the colour is that of its mirror reflection in daylight. They and ε are means over polarisations. The film is free-standing and has that mean ε, and the sunlight is AM1.5G. The sphere is far smaller than the wavelength, and a value for a range is a mean over photon energy.", "The lowest plasmon is taken as the first energy at which ε₁ rises through zero with an ε₂ under 2, or under 5 if that zero is sharp. The strongest peak of energy loss can lie far higher. Over 8 eV ε₁ often grazes zero, so the plasmon can be many eV wide, and another zero could have counted. Its energy hasn't been tested against measurement."], "values": {"unscreened_plasma_energy_of_free_electrons_eV": 1.73, "least_unscreened_plasma_energy_over_polarisations_eV": 1.56, "polarisation_of_plasmon_and_onset": "across c", "lowest_plasmon_eV": 18.54, "interband_onset_eV": null, "reflectance_percent": {"450 nm": 55, "550 nm": 54, "633 nm": 53, "650 nm": 53}, "permittivity_at_633_nm": {"ε1": 25, "ε2": 24}, "interband_ε2": {"0.5 eV": 23, "0.75 eV": 15, "1 eV": 14, "1.25 eV": 15, "1.5 eV": 17, "2 eV": 25, "3 eV": 35, "5 eV": 17}, "colour_CIELAB": {"L*": 78, "a*": 0, "b*": -2, "C*": 2}, "sunlight_absorbed_by_an_opaque_piece_percent": 48, "daylight_through_a_10_nm_film_percent": 15, "width_of_hyperbolic_range_eV": 0.0, "absorption_of_a_small_sphere_in_water_um2_per_um3": {"400 to 700 nm": 5.8, "700 to 1350 nm": 2.1}, "mean_interband_ε2_from_800_to_2500_nm": 16}, "structure": {"origin_choice": 2, "cell": {"a": 3.633, "c": 7.859}, "sites": [["V", "2c", 0.25, 0.25, 0.2437], ["Ge", "2a", 0.75, 0.25, 0], ["Sb", "2c", 0.25, 0.25, 0.6182]], "relaxed_in": "r²SCAN", "starting_structure": "a calculated one from the Alexandria database"}, "ground_state": {"method": "r²SCAN", "program": "dft", "energy_above_hull_meV_per_atom": 60, "magnetic_order": "none"}, "notes_on_the_results": {"notes": ["The free electrons' plasma energy is 1.73 eV (1.8 across c and 1.6 along c). The plasmon is given for light polarised across c, where the crystal conducts best. That polarisation's ε₁ first rises through zero at 0.27 eV, but with an ε₂ of 34 that is too damped to count as a plasmon. The lowest zero that is sharp, or has little loss, is the plasmon at 18.54 eV.", "Up to 8 eV, the mean ε₂ of the transitions between bands has local peaks of 35 at 3.0 eV and 28 at 4.0 eV. For light polarised across c, the ε₂ of the transitions between bands is already over 1 at 0.3 eV, the lowest energy that is looked at, so no onset is given. A clear window, in which it stays under 1 just above the plasmon, is looked for only where the plasmon lies under 5 eV.", "At 633 nm, depending on the polarisation, it reflects 52% across c and 55% along c, a contrast of 3 points.", "The absorption of a small sphere of it in water has no strong, clear peak between 0.5 and 5 eV, but rises to 28 μm² per μm³ by 5 eV. The sphere's plasmon needs ε₁ near −3.5 and a small ε₂."]}, "run_times": {"this_property": ["r²SCAN single point with independent-particle optics (6 atoms, 576 k-points, 85 bands, k·p interpolation between the k-points): 47 s on 4 vCPUs (AMD EPYC)."]}}